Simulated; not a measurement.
{"formula": "CsCu2F5", "space_group": "P2_1/c", "property": "band gap", "method": {"name": "HSE06, without phonons or spin–orbit coupling", "program": "dft", "known_error": "In our tests on 44 magnetic insulators of 3d metals, HSE06 missed the measured gap, mostly an edge of absorption, by 0.7 eV on average, and was usually too wide."}, "notes": ["Excitations within a partly filled d shell can absorb light far below this gap.", "Coordinates of k are in the reciprocal axes of the conventional cell.", "The remaining notes are on the crystal's structure and ground state.", "r²SCAN can choose the wrong magnetic order, or give one to a crystal that really has none."], "structure": {"cell": {"a": 7.119, "b": 7.397, "c": 11.051, "beta": 122.18}, "sites": [["Cs", "4e", 0.1243, 0.0273, 0.3808], ["Cu", "2a", 0, 0, 0], ["Cu", "2b", 0.5, 0, 0], ["Cu", "4e", 0.4973, 0.2302, 0.7613], ["F", "4e", 0.1906, 0.0278, 0.9292], ["F", "4e", 0.195, 0.2206, 0.1537], ["F", "4e", 0.1972, 0.6742, 0.645], ["F", "4e", 0.4247, 0.5238, 0.2488], ["F", "4e", 0.4785, 0.7465, 0.5261]], "relaxed_in": "r²SCAN", "starting_structure": "a measured one from the Crystallography Open Database"}, "values": {"band_gap_eV": 4.54, "gap_type": "indirect, but nearly direct", "valence_top_at": "Γ", "conduction_bottom_at": "zone-boundary point k = (0, 0.5, 0.5)", "least_direct_gap_eV": 4.55, "least_direct_gap_at": "zone-boundary point k = (0, 0.5, 0.5)", "sizes_of_the_largest_moments_within_atomic_spheres_μB": {"Cu": 0.83}}, "ground_state": {"method": "r²SCAN", "program": "dft", "energy_above_hull_meV_per_atom": 0, "band_gap_eV": 1.29, "magnetic_order": "antiferromagnetic"}, "run_times": {"this_property": ["HSE06 single point with band energies (32 atoms, 18 k-points, bands at 9 k-points, spin-polarised): 95 s on 32 vCPUs (AMD EPYC)."]}}